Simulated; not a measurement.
{"formula": "CoSn3", "space_group": "Cmce", "property": "vacancy", "of": {"defect": "Sn vacancy", "site": ["Sn", "16g", 0.1652, 0.2036, 0.7046], "charge": 0}, "method": {"name": "r²SCAN supercell, relaxed in a fixed cell", "program": "dft", "known_error": "In 25 pure metals the vacancy's energy was 0.3 eV from the measured one on average and up to 1.1 eV off; no alloy or metallic compound was checked, and of magnetic compounds only two oxides, whose O vacancies were 0.3 and 0.9 eV too high."}, "notes": ["It is in an antiferromagnetic supercell of 64 atoms that repeats every 8.9 Å.", "An element's sites are numbered in the order in which the structure lists them.", "The values leave out spin–orbit coupling.", "The remaining notes are on the crystal's structure and ground state.", "r²SCAN puts the magnetic metals Cr, Fe and Co too low in energy beside many of their compounds, so one that has been made can seem unstable, most of all where that element is among its competing phases. r²SCAN puts grey tin, the reference for Sn, about 0.1 eV per atom too far below white tin, the metal (against the real difference in Mehl et al., arXiv:2010.07168). So a metal's formation energy can be about 0.1 eV too high for each Sn atom, as our fit to measured intermetallics also finds, with a wide scatter. That changes its energy above the hull only where elemental Sn is a competing phase.", "r²SCAN can give a metal moments that are too large, or that the real one lacks, and can choose the wrong order."], "caution": "Some of these results are doubtful; see the notes after them.", "structure": {"cell": {"a": 17.213, "b": 6.259, "c": 6.277}, "sites": [["Co", "8d", 0.0789, 0, 0], ["Sn", "8f", 0, 0.162, 0.3386], ["Sn", "16g", 0.1652, 0.2036, 0.7046]], "relaxed_in": "r²SCAN", "starting_structure": "a calculated one from the Materials Project"}, "values": {"formation_energy_with_its_atom_put_in_its_element_eV": 0.97, "the_same_with_no_atom_moved_eV": 1.42, "element_as": "grey Sn (space group Fd-3m)", "change_of_net_moment_muB": 0.0}, "ground_state": {"method": "r²SCAN", "program": "dft", "energy_above_hull_meV_per_atom": 92, "magnetic_order": "antiferromagnetic"}, "notes_on_the_results": {"notes": ["Of the sites that DFT relaxed, the cheapest is Sn2.", "Relaxing moves the nearest atoms: 2 Co by 0.15 Å outwards on average; 6 Sn by 0.08 to 0.33 Å inwards.", "The final run's finer k-points lowered the vacancy's energy by 0.10 eV, which is included. A learned potential (PET-OMat) gave DFT its first guesses, and found no other low minimum by pushing the atoms around this vacancy. From the undistorted crystal, DFT reached the same energy. Also relaxed: Sn1, 0.19 eV higher (its largest move is Sn's 0.33 Å).", "The crystal lies above a mixture that has elemental Sn, so Sn's chemical potential in it may be above the element's, which would raise the energy by as much."]}, "run_times": {"this_property": ["The learned potential PET-OMat, relaxations of a supercell with a vacancy (63 atoms, 2 defect positions): 36 s on 16 vCPUs (AMD EPYC).", "r²SCAN relaxation in a fixed cell, 5 runs (16 k-points, spin-polarised): from 4.9 min (63 atoms, 6 steps) to 9.3 min (63 atoms, 9 steps) on 16 vCPUs (AMD EPYC), summing to 33 min.", "r²SCAN single point, 4 runs (spin-polarised): from 18 s (32 atoms, 32 k-points) to 3.9 min (63 atoms, 16 k-points) on 16 vCPUs (AMD EPYC), summing to 9.3 min.", "r²SCAN single point, 3 runs (100 k-points, spin-polarised): from 5.7 min (64 atoms) to 7.8 min (63 atoms) on 32 vCPUs (AMD EPYC), summing to 20 min.", "Together these used 22 vCPU-hours.", "Its runs, timed or not, include those on the perfect crystal, but not any shared ones behind its element's energy."]}}